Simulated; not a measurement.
{"formula": "YCuGeSe3", "space_group": "Cmcm", "property": "band gap", "method": {"name": "HSE06, without phonons or spin–orbit coupling, but for the values that name the coupling", "program": "dft", "known_error": "In our tests on 80 compounds of Cu or Ag, HSE06 missed the measured gap by 0.35 eV on average, and was usually too narrow."}, "notes": ["HSE06's band edges were sought on its k-mesh, at points where the ground state's bands lie at or near their edges, and where its own levels pointed to a narrower gap. So a place that symmetry doesn't fix is usually taken from those bands, and is only rough.", "Coordinates of k are in the reciprocal axes of the conventional cell."], "caution": "The crystal's structure or ground state is in some doubt; see the notes after the results.", "structure": {"cell": {"a": 3.896, "b": 13.548, "c": 10.702}, "sites": [["Y", "4a", 0, 0, 0], ["Cu", "4c", 0, 0.4633, 0.25], ["Ge", "4c", 0, 0.8096, 0.25], ["Se", "4c", 0, 0.075, 0.25], ["Se", "8f", 0, 0.3544, 0.0673]], "relaxed_in": "r²SCAN", "starting_structure": "a calculated one from the Open Quantum Materials Database"}, "values": {"band_gap_eV": 0.93, "gap_type": "indirect", "valence_top_at": "zone-boundary point k = (0, 1, 0)", "conduction_bottom_at": "near k = (0.28, 1, 0)", "least_direct_gap_eV": 0.98, "least_direct_gap_at": "zone-boundary point k = (0, 1, 0)", "band_gap_with_spin_orbit_eV": 0.92}, "ground_state": {"method": "r²SCAN", "program": "dft", "energy_above_hull_meV_per_atom": 146, "band_gap_eV": 0.51, "magnetic_order": "none"}, "notes_on_the_results": {"notes": ["The gap with spin–orbit coupling is HSE06's, less the 0.01 eV that the coupling takes from the gap in r²SCAN on this structure.", "The remaining notes are on the crystal's structure and ground state.", "The crystal's relaxation moved far from the starting structure."]}, "run_times": {"this_property": ["HSE06 single point with band energies (12 atoms, 81 k-points, bands at 5 k-points): 46 s on 16 vCPUs (AMD EPYC).", "HSE06 single point (12 atoms, 81 k-points): 28 s on 16 vCPUs (AMD EPYC).", "r²SCAN+SOC single point with band energies (12 atoms, 81 k-points, with a search for the band edges over many further k-points): 27 s on 16 vCPUs (AMD EPYC).", "Together these used 27 vCPU-minutes.", "Of these, the runs added for a study of the band edges with spin–orbit coupling (methods run: r²SCAN+SOC) used 7.2 vCPU-minutes.", "A calculation may also rest on runs that weren't added for it."]}}